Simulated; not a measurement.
{"formula": "NpAm6O12", "space_group": "R-3", "property": "magnetic ground state among collinear orders", "method": {"name": "r²SCAN+U (U = 1 eV on Np)", "program": "dft", "known_error": "Our tests don't give its error for the magnetic order of a compound of Np or Pu, and it can choose the wrong order, or give one to a crystal that really has none."}, "notes": ["The moments are spins alone, and a site's is that within a sphere whose radius is about 0.4 of its atom's shortest bond.", "A label such as O1 counts that element's sites, in the structure's order.", "The values with spin–orbit coupling rest on a further run, with no atom moved and the spins started along c. All the others leave it out. A small change in an actinide's spin doesn't show that the coupling matters little.", "The polarisation is averaged over about 0.1 eV.", "Nearly all the compounds of Am from which the hull is built are copies of like elements' compounds, so a missing competing phase is likelier than usual.", "A partly filled 5f shell has several states in r²SCAN, and a calculation can end in one that is up to 0.1 eV per atom above the lowest, with another gap and another ranking of the magnetic orders. In our tests against measurement, r²SCAN bound trivalent americium too weakly, by about 0.8 eV for each Am atom, and tetravalent by 0.4. So it can make americium divalent where it really isn't.", "The moments on neptunium and americium are the spins alone, without the orbital moment, which opposes the spin and is usually as large or larger. The real moments on neptunium and americium, and their order, may be quite different, or they may vanish."], "caution": "Some of these results are doubtful; see the notes after them.", "structure": {"cell": {"a": 10.151, "c": 9.633}, "sites": [["Np", "3a", 0, 0, 0], ["Am", "18f", 0.046, 0.2552, 0.6519], ["O", "18f", 0.0325, 0.2239, 0.4], ["O", "18f", 0.0409, 0.2038, 0.892]], "relaxed_in": "r²SCAN+U (U = 1 eV on Np)", "starting_structure": "a guess, made by putting other elements into another crystal's structure, with its cell estimated from like compounds, by learned potentials and a fit to DFT's volumes"}, "values": {"magnetic_order": "ferromagnetic", "kind_of_order_is_decided_in_this_method": true, "net_moment_μB_per_formula_unit": 37.0, "magnetisation_T": 1.5, "site_moments_μB": {"Np": 2.03, "Am": 5.23, "O1": -0.11, "O2": -0.07}, "spin_polarisation_at_fermi_level_percent": 100, "whole_band_gap_of_the_insulating_spin_eV": 4.2, "with_spin_orbit": {"sizes_of_spin_moments_μB": {"Np": 1.91, "Am": 5.03}, "net_spin_moment_μB_per_formula_unit": 35.87}, "without_it_on_the_same_k_points": {"sizes_of_spin_moments_μB": {"Np": 2.03, "Am": 5.23}, "net_spin_moment_μB_per_formula_unit": 37.0}, "list_of_orders_from_another_structure_or_filling": [{"order": "parallel spins", "energy_meV_per_magnetic_atom": 0}, {"order": "spins opposed in none of the Am–Np pairs at 3.70 Å, 2/3 of the Am–Am pairs at 3.74 Å and 2/3 of the Am–Np pairs at 4.15 Å", "energy_meV_per_magnetic_atom": 11.6}, {"order": "spins opposed in 1/3 of the Am–Np pairs at 3.70 Å, 1/3 of the Am–Am pairs at 3.74 Å and 2/3 of the Am–Np pairs at 4.15 Å", "energy_meV_per_magnetic_atom": 13.5}, {"order": "Am opposed to Np (spins opposed in all of the Am–Np pairs at 3.70 Å, none of the Am–Am pairs at 3.74 Å and all of the Am–Np pairs at 4.15 Å) (0.2 μB on Np)", "energy_meV_per_magnetic_atom": 27}]}, "ground_state": {"method": "r²SCAN+U", "program": "dft", "energy_above_hull_meV_per_atom": 0}, "notes_on_the_results": {"notes": ["By their coarse meshes of k-points, the list's energies can be several meV off.", "The runs in the list of orders had another structure, spin state or filling of the orbitals than the ground state, so their energies don't measure the coupling of its spins.", "This is the lowest state found from 18 collinear starts. The list's distances and energies, per Np or Am atom, are from rougher runs with fewer k-points, on the structure to which parallel spins first relaxed. With the two compared states relaxed and with the full k-points, the best other state lies 31 meV per Np or Am atom higher. The list leaves out further states, from +13.8 up.", "Parallel spins gain 37 meV per Np or Am atom by a distortion that changes the crystal's symmetry, to which an opposed order led. Much of that gain may come from another filling of the f orbitals, and not from the atoms' moves.", "A distortion to a lower symmetry strains the crystal by up to 0.2% and shifts atoms by up to 0.02 Å, which is averaged out in the structure that is given. Before that averaging, 1/3 of Am has 7 O at 2.26 to 2.62 Å, 1/3 has 7 O at 2.26 to 2.60 Å and 1/3 has 7 O at 2.26 to 2.62 Å.", "Another order, which lay 13.5 meV per Np or Am atom above parallel spins in the rougher runs, has no final run on this state's structure. So their lead may be smaller.", "The electrons with a U may settle in several states, and this is the lowest that a search found in this cell. The orbitals with a U have less symmetry than the starting structure, and the atoms were free to follow.", "It is a half-metal, with its gap in the minority spin. r²SCAN puts the filled 5f levels of americium too high and the empty ones too low, which can close a gap, and then makes its magnetic order and spin polarisation unreliable. Such salts are usually insulators, so the real crystal may well have a gap.", "Spin–orbit coupling takes the ground state's density of states at the Fermi level from 0.47 to 0.60 per eV per atom."]}}